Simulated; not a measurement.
{"series": "Au in conducting carbides, on a metal's site", "what_changes": "the host", "about": "These values are gathered from the members' own records, and the series may have further members that aren't given here. A pair of members is compared in the methods that have both. The methods disagree on it if two put it in opposite orders, each by more than any stated margin, and it's otherwise too close to tell if one is within that margin. Signs are counted likewise. A percentage is null where the mean size is within the margin. Agreement between methods doesn't show that they're right.", "quantities": [{"quantity": "the solution energy from the guest's element, with the replaced atom going to its own pure element, in eV", "methods_and_checks": [{"for": ["TiC (Ti site)", "Ti₂AlC (Al site)", "Ti₂AlC (Ti site)", "Ti₃SiC₂ (Ti site)", "V₂AlC (Al site)", "V₂AlC (V site)", "ZrC (Zr site)", "NbC (Nb site)", "Mo₂C (Mo site)", "hexagonal MoC (Mo site)", "HfC (Hf site)", "TaC (Ta site)", "Ta₂AlC (Al site)", "Ta₂AlC (Ta site)", "Ta₂C (Ta site)", "WC (W site)", "W₂C (W site)"], "about": "Calculated in the DFT code at 0 K, at r²SCAN's structures, which began from a learned potential's search. The other methods are single points. These solution energies haven't been checked against measurements."}, {"for": ["VC (V site)"], "about": "The other methods are single points. These solution energies haven't been checked against measurements."}], "members": [{"member": "TiC (Ti site)", "r²SCAN": 7.22, "PBEsol": 6.91, "RPBE": 6.86, "optB86b-vdW": 6.99}, {"member": "Ti₂AlC (Al site)", "r²SCAN": 0.35, "PBEsol": 0.28, "RPBE": 0.3, "optB86b-vdW": 0.3}, {"member": "Ti₂AlC (Ti site)", "r²SCAN": 3.22, "PBEsol": 3.09, "RPBE": 3.04, "optB86b-vdW": 3.04}, {"member": "Ti₃SiC₂ (Ti site)", "r²SCAN": 4.44, "PBEsol": 4.35, "RPBE": 4.19, "optB86b-vdW": 4.33}, {"member": "VC (V site)"}, {"member": "V₂AlC (Al site)", "r²SCAN": 0.53, "PBEsol": 0.34, "RPBE": 0.39, "optB86b-vdW": 0.4}, {"member": "V₂AlC (V site)", "r²SCAN": 3.25, "PBEsol": 3.24, "RPBE": 3.13, "optB86b-vdW": 3.16}, {"member": "ZrC (Zr site)", "r²SCAN": 7.14, "PBEsol": 6.88, "RPBE": 6.79, "optB86b-vdW": 6.9}, {"member": "NbC (Nb site)", "note": "Its own record lists a doubt.", "r²SCAN": 6.82, "PBEsol": 6.8, "RPBE": 6.61, "optB86b-vdW": 6.73}, {"member": "Mo₂C (Mo site)", "r²SCAN": 2.91, "PBEsol": 2.93, "RPBE": 2.89, "optB86b-vdW": 2.89}, {"member": "hexagonal MoC (Mo site)", "r²SCAN": 5.03, "PBEsol": 4.81, "RPBE": 4.81, "optB86b-vdW": 4.85}, {"member": "HfC (Hf site)", "r²SCAN": 7.41, "PBEsol": 7.12, "RPBE": 7.01, "optB86b-vdW": 7.13}, {"member": "TaC (Ta site)", "r²SCAN": 6.88, "PBEsol": 6.92, "RPBE": 6.66, "optB86b-vdW": 6.81}, {"member": "Ta₂AlC (Al site)", "r²SCAN": 0.5, "PBEsol": 0.32, "RPBE": 0.35, "optB86b-vdW": 0.37}, {"member": "Ta₂AlC (Ta site)", "r²SCAN": 2.8, "PBEsol": 2.88, "RPBE": 2.65, "optB86b-vdW": 2.75}, {"member": "Ta₂C (Ta site)", "note": "Its own record lists a doubt.", "r²SCAN": 3.61, "PBEsol": 3.43, "RPBE": 3.43}, {"member": "WC (W site)", "r²SCAN": 5.62, "PBEsol": 5.42, "RPBE": 5.39, "optB86b-vdW": 5.47}, {"member": "W₂C (W site)", "r²SCAN": 2.64, "PBEsol": 2.71, "RPBE": 2.63, "optB86b-vdW": 2.64}]}, {"quantity": "the migration barrier of the guest and a vacancy as a pair, along the easiest direction, in eV", "methods_and_checks": [{"for": ["Ti₂AlC (Al site)", "V₂AlC (Al site)", "ZrC (Zr site)", "NbC (Nb site)", "Mo₂C (Mo site)", "hexagonal MoC (Mo site)", "HfC (Hf site)", "Ta₂AlC (Al site)", "Ta₂C (Ta site)", "WC (W site)", "W₂C (W site)"], "about": "Calculated in the DFT code at 0 K, at r²SCAN's structures, which began from a learned potential's search. The other methods are single points. In compounds, activation energies were on average 51% off the measured ones, and 9 of 10 were too high. That misses our mark for the values."}, {"for": ["VC (V site)"], "about": "The other methods are single points. In compounds, activation energies were on average 51% off the measured ones, and 9 of 10 were too high. That misses our mark for the values."}], "members": [{"member": "Ti₂AlC (Al site)", "r²SCAN": 0.95, "PBEsol": 0.94, "RPBE": 0.88, "optB86b-vdW": 0.88}, {"member": "VC (V site)"}, {"member": "V₂AlC (Al site)", "r²SCAN": 0.79, "PBEsol": 0.76, "RPBE": 0.7, "optB86b-vdW": 0.7}, {"member": "ZrC (Zr site)", "note": "A host atom's hop limits the path, and atoms can take wrong sites well under its top. Cycles with two host atoms on wrong sites weren't tried, so the barrier is an upper bound. Its own record lists a doubt.", "r²SCAN": 4.82, "PBEsol": 5.09, "RPBE": 4.72, "optB86b-vdW": 4.88}, {"member": "NbC (Nb site)", "note": "A host atom's hop limits the path, and atoms can take wrong sites well under its top. Cycles with two host atoms on wrong sites weren't tried, so the barrier is an upper bound. Its own record lists a doubt.", "r²SCAN": 3.37, "PBEsol": 3.69, "RPBE": 3.37, "optB86b-vdW": 3.49}, {"member": "Mo₂C (Mo site)", "r²SCAN": 2.9, "PBEsol": 3.01, "RPBE": 2.87, "optB86b-vdW": 2.9}, {"member": "hexagonal MoC (Mo site)", "r²SCAN": 3.63, "PBEsol": 3.69, "RPBE": 3.57, "optB86b-vdW": 3.62}, {"member": "HfC (Hf site)", "note": "A host atom's hop limits the path, and atoms can take wrong sites well under its top. Cycles with two host atoms on wrong sites weren't tried, so the barrier is an upper bound. Its own record lists a doubt.", "r²SCAN": 4.64, "PBEsol": 5.14, "RPBE": 4.52, "optB86b-vdW": 4.67}, {"member": "Ta₂AlC (Al site)", "r²SCAN": 0.63, "PBEsol": 0.66, "RPBE": 0.61, "optB86b-vdW": 0.62}, {"member": "Ta₂C (Ta site)", "note": "Its own record lists a doubt.", "r²SCAN": 3.92, "PBEsol": 3.83, "RPBE": 3.8, "optB86b-vdW": 3.78}, {"member": "WC (W site)", "r²SCAN": 4.31, "PBEsol": 4.22, "RPBE": 4.15, "optB86b-vdW": 4.15}, {"member": "W₂C (W site)", "r²SCAN": 3.39, "PBEsol": 3.23, "RPBE": 3.29, "optB86b-vdW": 3.16}]}, {"quantity": "the activation energy at a fixed concentration of vacancies, in eV", "methods_and_checks": [{"for": ["Ti₂AlC (Al site)", "V₂AlC (Al site)", "ZrC (Zr site)", "NbC (Nb site)", "Mo₂C (Mo site)", "hexagonal MoC (Mo site)", "HfC (Hf site)", "Ta₂AlC (Al site)", "Ta₂C (Ta site)", "WC (W site)", "W₂C (W site)"], "about": "Calculated in the DFT code at 0 K, at r²SCAN's structures, which began from a learned potential's search. The other methods are single points. In compounds, activation energies were on average 51% off the measured ones, and 9 of 10 were too high. That misses our mark for the values."}, {"for": ["VC (V site)"], "about": "The other methods are single points. In compounds, activation energies were on average 51% off the measured ones, and 9 of 10 were too high. That misses our mark for the values."}], "members": [{"member": "Ti₂AlC (Al site)", "r²SCAN": 0.72, "PBEsol": 0.73, "RPBE": 0.67, "optB86b-vdW": 0.68}, {"member": "VC (V site)"}, {"member": "V₂AlC (Al site)", "r²SCAN": 0.79, "PBEsol": 0.77, "RPBE": 0.7, "optB86b-vdW": 0.71}, {"member": "ZrC (Zr site)", "note": "A host atom's hop limits the path, and atoms can take wrong sites well under its top. Cycles with two host atoms on wrong sites weren't tried, so the barrier is an upper bound. Its own record lists a doubt.", "r²SCAN": 1.75}, {"member": "NbC (Nb site)", "note": "A host atom's hop limits the path, and atoms can take wrong sites well under its top. Cycles with two host atoms on wrong sites weren't tried, so the barrier is an upper bound. Its own record lists a doubt.", "r²SCAN": 2.28, "PBEsol": 2.34, "RPBE": 2.06, "optB86b-vdW": 2.35}, {"member": "Mo₂C (Mo site)", "r²SCAN": 2.33, "PBEsol": 2.47, "RPBE": 2.33, "optB86b-vdW": 2.35}, {"member": "hexagonal MoC (Mo site)", "r²SCAN": 2.48, "PBEsol": 2.64, "RPBE": 2.47, "optB86b-vdW": 2.56}, {"member": "HfC (Hf site)", "note": "A host atom's hop limits the path, and atoms can take wrong sites well under its top. Cycles with two host atoms on wrong sites weren't tried, so the barrier is an upper bound. Its own record lists a doubt.", "r²SCAN": 1.77}, {"member": "Ta₂AlC (Al site)", "r²SCAN": 0.74, "PBEsol": 0.75, "RPBE": 0.7, "optB86b-vdW": 0.72}, {"member": "Ta₂C (Ta site)", "note": "Its own record lists a doubt.", "r²SCAN": 2.26, "PBEsol": 1.75, "RPBE": 2.02, "optB86b-vdW": 1.84}, {"member": "WC (W site)", "r²SCAN": 3.08, "PBEsol": 3.04, "RPBE": 2.96, "optB86b-vdW": 2.96}, {"member": "W₂C (W site)", "r²SCAN": 2.68, "PBEsol": 2.68, "RPBE": 2.67, "optB86b-vdW": 2.59}]}, {"quantity": "the binding energy of the lowest pair of the guest and a vacancy, positive where they attract, in eV", "methods_and_checks": [{"for": ["Ti₂AlC (Al site)", "V₂AlC (Al site)", "ZrC (Zr site)", "NbC (Nb site)", "Mo₂C (Mo site)", "hexagonal MoC (Mo site)", "HfC (Hf site)", "Ta₂AlC (Al site)", "Ta₂C (Ta site)", "WC (W site)", "W₂C (W site)"], "about": "Calculated in the DFT code at 0 K, at r²SCAN's structures, which began from a learned potential's search. The other methods are single points. In compounds, activation energies were on average 51% off the measured ones, and 9 of 10 were too high. That misses our mark for the values."}, {"for": ["VC (V site)"], "about": "The other methods are single points. In compounds, activation energies were on average 51% off the measured ones, and 9 of 10 were too high. That misses our mark for the values."}], "members": [{"member": "Ti₂AlC (Al site)", "r²SCAN": 0.23, "PBEsol": 0.21, "RPBE": 0.21, "optB86b-vdW": 0.2}, {"member": "VC (V site)"}, {"member": "V₂AlC (Al site)", "r²SCAN": 0.0, "PBEsol": -0.01, "RPBE": 0.0, "optB86b-vdW": -0.01}, {"member": "ZrC (Zr site)", "note": "A host atom's hop limits the path, and atoms can take wrong sites well under its top. Cycles with two host atoms on wrong sites weren't tried, so the barrier is an upper bound. Its own record lists a doubt.", "r²SCAN": 3.07, "RPBE": 3.03, "optB86b-vdW": 3.21}, {"member": "NbC (Nb site)", "note": "A host atom's hop limits the path, and atoms can take wrong sites well under its top. Cycles with two host atoms on wrong sites weren't tried, so the barrier is an upper bound. Its own record lists a doubt.", "r²SCAN": 1.09, "PBEsol": 1.35, "RPBE": 1.31, "optB86b-vdW": 1.14}, {"member": "Mo₂C (Mo site)", "r²SCAN": 0.57, "PBEsol": 0.54, "RPBE": 0.53, "optB86b-vdW": 0.56}, {"member": "hexagonal MoC (Mo site)", "r²SCAN": 1.14, "PBEsol": 1.06, "RPBE": 1.1, "optB86b-vdW": 1.06}, {"member": "HfC (Hf site)", "note": "A host atom's hop limits the path, and atoms can take wrong sites well under its top. Cycles with two host atoms on wrong sites weren't tried, so the barrier is an upper bound. Its own record lists a doubt.", "r²SCAN": 2.87, "RPBE": 3.03, "optB86b-vdW": 3.05}, {"member": "Ta₂AlC (Al site)", "r²SCAN": -0.12, "PBEsol": -0.09, "RPBE": -0.09, "optB86b-vdW": -0.1}, {"member": "Ta₂C (Ta site)", "note": "Its own record lists a doubt.", "r²SCAN": 1.66, "PBEsol": 2.08, "RPBE": 1.79, "optB86b-vdW": 1.93}, {"member": "WC (W site)", "r²SCAN": 1.23, "PBEsol": 1.18, "RPBE": 1.19, "optB86b-vdW": 1.19}, {"member": "W₂C (W site)", "r²SCAN": 0.71, "PBEsol": 0.55, "RPBE": 0.62, "optB86b-vdW": 0.57}]}]}